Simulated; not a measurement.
{"formula": "Pd9Cu2Te", "space_group": "P4/mmm", "property": "relaxed structure and formation energy", "method": {"name": "r²SCAN", "program": "dft", "known_error": "On alloys and other crystals with few anions or none in our tests, it missed measured formation enthalpies by 0.05 eV per atom and volumes by 1.5% on average. Its competing phases and elements may have used any of our builds. Put on one zero, their energies agreed within 0.13 meV per atom in nine of ten, but about one magnetic run in fifty ended in another state."}, "notes": ["A learned potential took the relaxation's first steps, and DFT finished it. No distortion of lower symmetry was looked for, except any that an order of spins or orbitals brings, so the crystal may be unstable against one.", "The values with spin–orbit coupling rest on a further run, with no atom moved and the spins started along c. All the others leave it out.", "The hull is built from a list of measured and predicted phases of these elements, in the same method. Most of those were relaxed by a learned potential and then loosely by DFT, which in a few left the potential's cell as it was.", "In our tests the cohesive energies of 22 transition metals missed by 0.4 eV per atom on average, and a compound carries its elements' errors in proportion.", "The states at the Fermi level are averaged over about 0.1 eV.", "A label such as Pd1 counts that element's sites, in the structure's order.", "The formation energy is relative to fcc Pd (ferromagnetic in r²SCAN, unlike the real metal; the moments lower that metal by about 10 meV per Pd atom), fcc Cu and trigonal Te.", "Our list of phases has no other structure of this formula, so none was compared."], "caution": "Some of these results are doubtful; see the notes after them.", "values": {"formation_energy_eV_per_atom": -0.095, "energy_above_hull_meV_per_atom": 50, "cohesive_energy_eV_per_atom": 4.01, "band_gap_eV": 0.0, "states_at_fermi_level_per_eV_per_atom": 1.0, "unenhanced_sommerfeld_coefficient_mJ_per_K2_per_mol_of_atoms": 2.35, "density_g_per_cm3": 11.2, "volume_Å3_per_atom": 14.98, "magnetic_order": "ferromagnetic", "kind_of_order_is_decided_in_this_method": false, "net_moment_μB_per_formula_unit": 0.67, "formation_energy_with_spin_orbit_eV_per_atom": -0.091, "band_gap_with_spin_orbit_eV": 0.0, "states_at_fermi_level_with_spin_orbit_per_eV_per_atom": 1.02, "dimensions_of_bonding": 3, "is_polar": false, "nearest_neighbours_Å": {"Pd–Cu": 2.69, "Pd–Pd": 2.7, "Pd–Te": 2.79}, "neighbours": {"Pd1": "4 Te at 2.79 Å and 8 Pd at 2.86 Å", "Pd2": "4 Cu at 2.69 Å and 8 Pd (4 at 2.70 and 4 at 2.79 Å) [cuboctahedron]", "Pd3": "8 Pd (4 at 2.70 and 4 at 2.71 Å) and 4 Cu at 2.79 Å [cuboctahedron]", "Pd4": "8 Pd (2 at 2.71, 4 at 2.79 and 2 at 2.86 Å), 2 Cu at 2.72 Å and 2 Te at 2.86 Å", "Cu": "12 Pd (4 at 2.69, 4 at 2.72 and 4 at 2.79 Å) [cuboctahedron]", "Te": "12 Pd (4 at 2.79 and 8 at 2.86 Å) [TePd₁₂ cuboctahedron]"}, "shortest_distances_of_other_pairs_Å": {"Cu–Cu": 3.65}, "lowest_mixture_of_other_formulas": [{"formula": "Pd5Te", "space_group": "C2/m", "share_of_atoms": 0.5, "formation_energy_eV_per_atom": -0.208, "structure_is_by_analogy": true}, {"formula": "PdCu", "space_group": "Pm-3m", "share_of_atoms": 0.333, "formation_energy_eV_per_atom": -0.124, "structure_is_from": "the Materials Project"}, {"formula": "Pd", "share_of_atoms": 0.167}], "energy_above_that_mixture_meV_per_atom": 50}, "structure": {"cell": {"a": 3.952, "c": 11.508}, "sites": [["Pd", "1a", 0, 0, 0], ["Pd", "2e", 0, 0.5, 0.5], ["Pd", "2g", 0, 0, 0.3407], ["Pd", "4i", 0, 0.5, 0.1793], ["Cu", "2h", 0.5, 0.5, 0.3416], ["Te", "1c", 0.5, 0.5, 0]], "relaxed_in": "r²SCAN", "before_relaxation": {"source": "a calculated one from the Alexandria database", "space_group": "P4/mmm", "cell": {"a": 3.957, "c": 11.855}, "sites": [["Pd", "1a", 0, 0, 0], ["Pd", "2e", 0, 0.5, 0.5], ["Pd", "2g", 0, 0, 0.3398], ["Pd", "4i", 0, 0.5, 0.1783], ["Cu", "2h", 0.5, 0.5, 0.3406], ["Te", "1c", 0.5, 0.5, 0]]}}, "notes_on_the_results": {"notes": ["Through its 4 Te, Pd1 shares edges with 12 Pd, and corners with 20 Pd (Pd–Te–Pd 119 to 180°). Through its 2 Te, Pd4 shares edges with 3 Pd, and corners with 16 Pd (Pd–Te–Pd 59 to 180°). That count leaves out Cu.", "The magnetic order is undecided, since the lowest states are too close to rank with confidence. DFT often gives a metal weak moments that the real one lacks, so this one's may not be real.", "Spin–orbit coupling takes its largest spin moment from 0.16 to 0.06 μB."]}, "run_times": {"relaxation_and_ground_state": ["The learned potential PET-MAD, first guess at the structure, which DFT may not use (12 atoms): 11 s on 4 vCPUs (AMD EPYC).", "r²SCAN single point, 13 runs (12 atoms): from 10 s (243 k-points, light settings) to 42 s (243 k-points, spin-polarised, light settings) on 4 vCPUs, summing to 5.2 min.", "r²SCAN single point, 6 runs (spin-polarised): from 13 s (12 atoms, 243 k-points, light settings) to 54 s (24 atoms, 128 k-points, light settings) on 16 vCPUs (AMD EPYC), summing to 2.5 min.", "r²SCAN relaxation, 2 runs (12 atoms, 200 k-points, spin-polarised, 4 steps): 21 s each on 16 vCPUs (AMD EPYC).", "r²SCAN single point with band energies (12 atoms, 486 k-points, bands at 126 k-points, spin-polarised): 27 s on 16 vCPUs (AMD EPYC).", "r²SCAN single point with density of states (12 atoms, 128 k-points, 1,024-point k-mesh for the density of states, spin-polarised): 19 s on 16 vCPUs (AMD EPYC).", "r²SCAN+SOC single point with density of states (12 atoms, 128 k-points, 1,024-point k-mesh for the density of states): 45 s on 16 vCPUs (AMD EPYC).", "Together these used 96 vCPU-minutes."]}}